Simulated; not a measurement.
{"subject": "Diffusion of one Zn adatom on Co(10-10)", "series": ["Adatoms on Co(10-10), in which the adatom changes", "Zn adatoms on metals' hcp (10-10) faces, in which the substrate's metal changes"], "substrate": "The cell has Co₆₄ and one adatom, in 10.06 × 8.18 Å at 90°, and is 23.1 Å high. It was cut from the hcp crystal (a = 2.516 Å in RPBE, and r²SCAN+rVV10's c/a of 1.626), with close-packed rows along x, and its lowest 24 atoms are held. In RPBE the slab's moments of over 0.3 μB are all parallel. The clean slab was relaxed in each semilocal method, also from one random shake, which found nothing lower by over 0.02 eV. No other reconstruction was tried, whatever the real face does.", "method": {"RPBE": "Plane-wave PAW in the DFT code, with a cutoff of 420 eV (the middle of a smooth one), 3 × 4 k-points shifted off Γ, Gaussian smearing of 0.15 eV extrapolated to zero, and a dipole correction. Spin is collinear, with a free moment. Each site and saddle is converged to 0.03 eV/Å on DFT's own forces, and each saddle's DFT curvature along its path is negative or nearly zero, unless a doubt says otherwise. Forces had an SCF tolerance of 1e-6 eV an atom, which is looser than the default. Each energy had the default, and the program's search for lower electronic states. In a magnetic slab that search keeps the order of the slab's moments.", "r²SCAN+rVV10": "Converged in the same way at its own lattice constant (-2.1%), with a cutoff of 510 eV. Its points began at RPBE's, and it had no search of its own for other sites or paths.", "search": "The learned potential PET-OMat-S v1.0.0, corrected to this case's 40 RPBE points, proposed the structures. From 8 unlike places it found 2 sites and traced 2 paths between sites, and 1 exchange with one surface atom, of which DFT followed the lowest if it came within about 0.6 eV of the hops. Every energy here is DFT's, but which sites a saddle joins, and the stability of each point in other directions, rest on that corrected potential. An exchange that DFT didn't follow can still end far below the adatom's lowest site.", "left_out": "The energies have no zero-point or thermal part, and no spin–orbit coupling. The cell is neutral, and the surface has no defects but those named."}, "known_errors": ["Against 87 measured barriers on flat faces, mostly of metals, r²SCAN+rVV10's median error is 26% (0.08 eV), more often too high than too low, which misses our mark of 20%. Between cases that share an adatom or a substrate and differ by over 0.1 eV, it has the right order in 169 of 186 pairs, with a mean error of 47% of the mean difference. The measurements have errors too, and those of different laboratories sometimes differ severalfold. On the 67 that all three have, the median errors are 25% in r²SCAN+rVV10, 26% in PBEsol and 19% in RPBE.", "Against 26 measured adsorption energies of metal atoms, nearly all on metals, r²SCAN+rVV10's median error is 26% (0.53 eV; always guessing the measured median gives 15%), and it binds too strongly in 21. That misses our mark of 10%.", "A harder search from other starts, begun on another potential, was made for 24 random cases of this sort. It changed none of 31 barriers by over 0.03 eV, and 2 more had a value in only one of the searches. Rearranged structures are only met by chance, and it met one over 0.1 eV below the usual search's lowest in 1 of those cases. In one its lowest site was 1.6 eV (20%) higher.", "In 15 random cases on flat metals, two more layers with a finer k-mesh and more vacuum changed barriers by a mean of 0.01 eV (2% of their mean size) and at most 0.03 eV, and adsorption energies by a mean of 0.04 eV (1% or less of their mean size) and at most 0.14 eV. In 1 case the larger cell gave no barrier. In one more the two cells' lowest sites were unlike structures, 2.8 eV apart.", "In 11 random cases on flat metals, a wider cell changed barriers by a mean of 0.01 eV (3% of their mean size) and at most 0.07 eV, and adsorption energies by a mean of 0.04 eV (1% of their mean size) and at most 0.11 eV. In one more the two cells' lowest sites were unlike structures, 1.1 eV apart."], "meanings": "An adsorption energy is from the clean slab and the free atom, and is negative where the atom binds. A barrier for hopping is the highest saddle on the lowest route that was found from the adatom's lowest site to a copy of it, less that site's energy. A structure counts as rearranged, and not as a site, if an atom of the slab has left its place, or if the adatom lies over 2 Å below where it would touch the slab from above (by covalent radii).", "doubts": ["Some of these results are doubtful; see the notes after them."], "energies_eV": {"barrier for hopping, in the easiest direction": {"RPBE": 0.121, "r²SCAN+rVV10": 0.096}, "barrier for hopping, in any other direction": {"RPBE": 0.473, "r²SCAN+rVV10": 0.663}, "adsorption energy": {"RPBE": -1.18, "r²SCAN+rVV10": -1.984}}, "rates_per_second": {"about": "At 25, 100, 250 and 400 °C, for crossing one copy of that saddle from the site that its barrier counts from, by transition-state theory with no tunnelling or recrossing. Every method takes RPBE's prefactors, which treat the adatom alone, on a held slab, as a quantum harmonic oscillator. The prefactors haven't been checked against measurements, and an error of 0.1 eV in a barrier changes a rate 49-fold at 25 °C and 5.6-fold at 400 °C.", "hopping, in the easiest direction": {"prefactor": "3.9e12, 3.9e12, 3.9e12, 3.9e12 (from vibrations of 1.8, 2.8 and 4.6 THz at the site, and 1.2 and 4.9 THz across the saddle)", "RPBE": "3.5e10, 9.0e10, 2.6e11, 4.8e11", "r²SCAN+rVV10": "9.3e10, 2.0e11, 4.6e11, 7.4e11"}, "hopping, in any other direction": {"prefactor": "3.5e12, 3.5e12, 3.5e12, 3.5e12 (from vibrations of 1.8, 2.8 and 4.6 THz at the site, and 1.8 and 3.7 THz across the saddle)", "RPBE": "3.6e4, 1.4e6, 9.7e7, 1.0e9", "r²SCAN+rVV10": "2.2e1, 3.9e3, 1.4e6, 3.8e7"}}, "routes_in_RPBE": {"barrier for hopping, in the easiest direction": "The route runs along the close-packed rows. On the corrected potential the route has 1 move, of 2.5 Å, and advances by (2.5, 0.0) Å.", "barrier for hopping, in any other direction": "The route runs across the close-packed rows. On the corrected potential the route has 2 moves, of 2.6 and 2.3 Å, and advances by (0.0, 4.1) Å."}, "sites_and_saddles_in_RPBE": {"lowest site": {"place": "a long bridge, in the trough", "nearest_neighbours_A": "2 Co at 2.51, 2 Co at 2.55", "height_over_the_clean_slab's_outermost_atom_A": 1.52, "most_displaced_atom_of_the_slab": "Co, by 0.04 Å", "adatom's_Bader_charge_e": 0.15, "adatom's_Hirshfeld_moment_muB_along_the_top_layer's": -0.03, "change_in_the_work_function_eV": -0.27, "atoms_around_the_adatom_A": "Zn 0.00 0.00 0.00; Co 1.29 0.00 -2.15; Co -1.29 0.00 -2.15; Co 0.00 2.07 -1.50; Co 0.00 -2.07 -1.50; Co 2.50 -2.04 -1.50; Co 2.50 2.04 -1.50; Co -2.51 2.04 -1.50; Co -2.51 -2.04 -1.50"}, "saddle of the hop in the easiest direction": {"energy_over_the_lowest_site_eV": 0.121, "place": "a hollow of the trough", "nearest_neighbours_A": "1 Co at 2.34", "height_over_the_clean_slab's_outermost_atom_A": 1.58, "most_displaced_atom_of_the_slab": "Co, by 0.14 Å", "adatom's_Bader_charge_e": 0.14, "adatom's_Hirshfeld_moment_muB_along_the_top_layer's": -0.02, "change_in_the_work_function_eV": -0.27, "adatom's_rough_share_of_the_motion_along_the_path": 0.95, "atoms_around_the_adatom_A": "Zn 0.00 0.00 0.00; Co 0.01 0.01 -2.34; Co -1.23 -2.01 -1.54; Co 1.24 -2.01 -1.54; Co -1.23 2.03 -1.54; Co 1.24 2.03 -1.54; Co -2.51 0.01 -2.18; Co 2.52 0.01 -2.18"}, "saddle of the hop in another direction": {"energy_over_the_lowest_site_eV": 0.473, "place": "a short bridge, on a row", "nearest_neighbours_A": "2 Co at 2.50", "height_over_the_clean_slab's_outermost_atom_A": 2.15, "most_displaced_atom_of_the_slab": "Co, by 0.02 Å", "adatom's_Bader_charge_e": 0.14, "adatom's_Hirshfeld_moment_muB_along_the_top_layer's": 0.05, "change_in_the_work_function_eV": -0.39, "adatom's_rough_share_of_the_motion_along_the_path": 0.99, "atoms_around_the_adatom_A": "Zn 0.00 0.00 0.00; Co -1.27 0.00 -2.16; Co 1.27 0.00 -2.16; Co 0.00 -2.04 -2.76; Co 0.00 2.05 -2.76; Co 0.00 0.00 -4.26; Co 2.52 -2.05 -2.77; Co 2.52 2.05 -2.77; Co -2.52 -2.05 -2.77; Co -2.52 2.05 -2.77"}}, "clean_surface": {"work_function_eV": {"RPBE": 4.54, "r²SCAN+rVV10": 4.82}, "top_layer's_d_band_centre_from_the_Fermi_level_eV": {"RPBE": {"Co": -1.37}}, "largest_Hirshfeld_moment_of_an_atom_muB": {"RPBE": 1.88, "r²SCAN+rVV10": 1.96}}, "free_atom": {"moment_muB": {"RPBE": 0.0, "r²SCAN+rVV10": 0.0}}, "notes_on_the_results": {"doubts": ["The search in RPBE ended with a site or path that DFT hadn't converged and that might change a barrier."]}, "run_times": ["r²SCAN+rVV10 relaxation of a bulk metal in the DFT code (2 atoms): 14 s on 8 vCPUs (AMD EPYC).", "r²SCAN+rVV10 relaxation of a clean slab (64 atoms): 392 s on 16 vCPUs (AMD EPYC).", "RPBE relaxation of a bulk metal in the DFT code (2 atoms): 13 s on 8 vCPUs (AMD EPYC).", "RPBE relaxation of a clean slab, 2 runs (64 atoms): 38 to 169 s each on 16 vCPUs (AMD EPYC).", "search for sites and paths on the learned potential PET-OMat-S v1.0.0 (65 atoms): 57 s on 8 vCPUs (AMD EPYC).", "RPBE single points that steer the search in the DFT code, 3 runs (65 atoms): 12 to 14 s each on one H100.", "search for sites and paths on the learned potential PET-OMat-S v1.0.0, corrected to the DFT points so far, 4 runs (65 atoms): 64 to 160 s each on 8 vCPUs (AMD EPYC, Intel Xeon).", "RPBE points that settle a minimum, and its search for lower states, in the DFT code, 3 runs (65 atoms): 32 to 61 s each on one H100.", "RPBE points that settle a saddle, and its search for lower states, in the DFT code, 2 runs (65 atoms): 36 to 85 s each on one H100.", "RPBE single point of a clean slab, with the search for lower states, in the DFT code (64 atoms): 175 s on 16 vCPUs (AMD EPYC).", "RPBE states of a free atom in the DFT code (1 atoms): 7 s on 8 vCPUs (AMD EPYC).", "RPBE single points for the adatom's vibrations in the DFT code, 3 runs (65 atoms): 22 to 39 s each on one H100.", "r²SCAN+rVV10 single point of a clean slab, with the search for lower states, in the DFT code (64 atoms): 408 s on 16 vCPUs (AMD EPYC).", "r²SCAN+rVV10 states of a free atom in the DFT code (1 atoms): 29 s on 8 vCPUs (AMD EPYC).", "r²SCAN+rVV10 points that settle a saddle, and its search for lower states, in the DFT code, 2 runs (65 atoms): 38 to 48 s each on one H100.", "r²SCAN+rVV10 points that settle a minimum, and its search for lower states, in the DFT code (65 atoms): 37 s on one H100."]}